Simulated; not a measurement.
{"formula": "Ca2Ir4Ge3Si", "space_group": "P-4m2", "property": "Bader charges", "method": {"name": "r²SCAN, with Bader's analysis of the density", "program": "our DFT code", "known_error": "In our tests on over 100 crystals, our DFT code's and VASP's mean charges of an element differed by 0.01 e in the median, and by about 0.3 e at most, in perchlorates, where our DFT code's match a calculation with all the electrons."}, "notes": ["Sites are numbered by element in the order of the structure's list, and are given only where an element's atoms differ by 0.05 e or more.", "A Bader charge is not an oxidation state: in a salt it's usually smaller, and in an alloy it also counts how the atoms share the space.", "Our own script averages the atoms' charges, and gives any maximum of the density on a bond between two like atoms of a non-metal or metalloid to those atoms.", "Electrons between the atoms, as in an electride, count as an atom's unless the density has a maximum there.", "The values leave out spin–orbit coupling."], "structure": {"cell": {"a": 4.166, "c": 10.187}, "sites": [["Ca", "2g", 0, 0.5, 0.2499], ["Ir", "1a", 0, 0, 0], ["Ir", "1b", 0.5, 0.5, 0], ["Ir", "2g", 0, 0.5, 0.6254], ["Ge", "1c", 0.5, 0.5, 0.5], ["Ge", "2g", 0, 0.5, 0.8695], ["Si", "1d", 0, 0, 0.5]], "relaxed_in": "r²SCAN", "starting_structure": "a calculated one from the Alexandria database"}, "values": {"mean_charges_e": {"Ca": 1.44, "Ir": -1.25, "Ge": 0.35, "Si": 1.04}, "charges_of_unlike_sites_e": {"Ir1": -0.85, "Ir2": -0.85, "Ir3": -1.64, "Ge1": 0.48, "Ge2": 0.29}, "mean_basin_volumes_Å3": {"Ca": 12.9, "Ir": 23.5, "Ge": 15.0, "Si": 12.0}}, "ground_state": {"method": "r²SCAN", "program": "our DFT code", "energy_above_hull_meV_per_atom": 61, "magnetic_order": "none"}, "run_times": {"this_property": ["Our DFT code, r²SCAN single point with Bader charges (10 atoms, 486 k-points): 45 s on 4 vCPUs (AMD EPYC)."]}}